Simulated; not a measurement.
{"formula": "WMnRh2", "space_group": "I4/mmm", "property": "plasma frequency and Fermi velocity", "method": {"name": "r²SCAN", "program": "The DFT code and BoltzTraP2 26.3.1", "known_error": "In our tests on 28 metals, its plasma frequencies missed the measured ones by 13% in the median and were mostly too high, most of all in the magnets Fe and FeSn, at 1.7 and 2.6 times the measured."}, "notes": ["BoltzTraP2 interpolated the bands from 556 irreducible k-points. The sums over the Fermi surface are at 300 K, without spin–orbit coupling. The plasma frequency is Drude's, unscreened. All electrons are taken to have one mean free path λ, which isn't calculated. Correlations that make electrons heavier are left out.", "These are the figures of the magnetic order that is given, and can change much with that order.", "The remaining notes are on the crystal's structure and ground state.", "r²SCAN can give a metal moments that are too large, or that the real one lacks, and can choose the wrong order."], "values": {"plasma_frequency_eV": 3.08, "rms_fermi_velocity_1e5_m_per_s": 3.23, "resistivity_times_mean_free_path_1e-16_ohm_m2": 19.4, "lowest_plasma_frequency_eV": 2.53, "highest_plasma_frequency_eV": 3.33, "resistivity_times_mean_free_path_along_best_axis_1e-16_ohm_m2": 16.8, "resistivity_times_mean_free_path_along_worst_axis_1e-16_ohm_m2": 28.1}, "structure": {"cell": {"a": 3.907, "c": 7.39}, "sites": [["W", "2a", 0, 0, 0], ["Mn", "2b", 0, 0, 0.5], ["Rh", "4d", 0, 0.5, 0.25]], "relaxed_in": "r²SCAN", "starting_structure": "a calculated one from the Alexandria database"}, "ground_state": {"method": "r²SCAN", "program": "dft", "energy_above_hull_meV_per_atom": 70, "magnetic_order": "antiferromagnetic"}, "notes_on_the_results": {"notes": ["The plasma frequency is 3.33 eV in the ab plane and 2.53 along c, with a root mean square of 3.08. On their own k-mesh, these sums have 0.49 states per eV and atom at the Fermi level.", "The resistivity times λ is 16.8 × 10⁻¹⁶ Ω m² in the ab plane and 28.1 along c, with a harmonic mean of 19.4."]}, "run_times": {"this_property": ["r²SCAN single point with band energies, 8 runs (16 atoms, 972 k-points, spin-polarised): from 33 s (bands at 264 k-points) to 1.8 min (bands at 320 k-points) on 16 vCPUs, summing to 9.3 min.", "BoltzTraP2, band interpolation and Boltzmann transport, 4 runs (16 atoms, 24 bands): from 7 s (46 irreducible k-points) to 12 s (556 irreducible k-points) on 4 vCPUs (AMD EPYC), summing to 37 s.", "Together these used 2.5 vCPU-hours."]}}